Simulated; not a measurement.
{"formula": "Li4Fe3Cr3Nb2O16", "space_group": "Cm", "property": "magnetic ground state among collinear orders", "method": {"name": "r²SCAN+U (U = 2.5 eV on Fe and 1 eV on Cr)", "program": "dft", "known_error": "On oxides and halides with a U in our tests, it told rightly whether a magnet has a net moment or is an antiferromagnet in 158 of 184, missed measured ordered moments by 0.3 μB on average, and gave an order to 10 of 11 that really have none. Its competing phases and elements may have used any of our builds. Put on one zero, their energies agreed within 0.13 meV per atom in nine of ten, but about one magnetic run in fifty ended in another state."}, "notes": ["The moments are spins alone, and a site's is that within a sphere whose radius is about 0.4 of its atom's shortest bond.", "A label such as Fe1 counts that element's sites, in the structure's order.", "In our tests on oxides, the gap in r²SCAN with a U missed measured ones by 0.5 eV on average, and was about as often too wide as too narrow."], "caution": "Some of these results are doubtful; see the notes after them.", "structure": {"cell": {"a": 10.197, "b": 5.904, "c": 9.576, "beta": 90.71}, "sites": [["Li", "2a", 0, 0, 0], ["Li", "2a", 0.0006, 0, 0.4996], ["Li", "2a", 0.3316, 0, 0.4103], ["Li", "2a", 0.6645, 0, 0.9131], ["Fe", "2a", 0.8276, 0, 0.229], ["Fe", "4b", 0.4126, 0.2439, 0.7264], ["Cr", "2a", 0.1711, 0, 0.7235], ["Cr", "4b", 0.0861, 0.2549, 0.2234], ["Nb", "2a", 0.3327, 0, 0.0038], ["Nb", "2a", 0.6636, 0, 0.5018], ["O", "2a", 0.1666, 0, 0.1049], ["O", "2a", 0.3328, 0, 0.6146], ["O", "2a", 0.4802, 0, 0.8549], ["O", "2a", 0.5197, 0, 0.3463], ["O", "2a", 0.6663, 0, 0.1166], ["O", "2a", 0.8317, 0, 0.5972], ["O", "2a", 1.0011, 0, 0.314], ["O", "2a", 1.0018, 0, 0.8138], ["O", "4b", 0.0853, 0.249, 0.6016], ["O", "4b", 0.2378, 0.2755, 0.3524], ["O", "4b", 0.2558, 0.2195, 0.8517], ["O", "4b", 0.4181, 0.2472, 0.1]], "relaxed_in": "r²SCAN+U (U = 2.5 eV on Fe and 1 eV on Cr)", "starting_structure": "a calculated one from the Materials Project"}, "values": {"magnetic_order": "ferrimagnetic", "kind_of_order_is_decided_in_this_method": false, "net_moment_μB_per_formula_unit": 8.0, "magnetisation_T": 0.32, "site_moments_μB": {"Fe1": -3.89, "Fe2": 3.92, "Cr1": -2.36, "Cr2": 2.4, "O2": 0.23, "O3": 0.24, "O5": -0.1, "O6": 0.12, "O7": -0.08, "O8": 0.19, "O9": 0.06, "O10": -0.12, "O11": 0.12, "O12": -0.05}, "list_of_orders": [{"order": "the ground state's order (spins opposed in none of the Fe2–Fe2 pairs at 2.88 Å, all of the Cr1–Fe2 pairs at 2.88 Å, none of the Cr2–Cr2 pairs at 3.01 Å, none of the Cr2–Fe2 pairs at 5.04 Å and all of the Fe1–Fe2 pairs at 5.07 Å)", "energy_meV_per_magnetic_atom": -40}, {"order": "spins opposed in none of the Fe2–Fe2 pairs at 2.88 Å, all of the Cr1–Fe2 pairs at 2.88 Å, none of the Cr2–Cr2 pairs at 3.01 Å, none of the Cr2–Fe2 pairs at 5.04 Å and none of the Fe1–Fe2 pairs at 5.07 Å", "energy_meV_per_magnetic_atom": -39}, {"order": "spins opposed in none of the Fe2–Fe2 pairs at 2.88 Å, all of the Cr1–Fe2 pairs at 2.88 Å, none of the Cr2–Cr2 pairs at 3.01 Å, all of the Cr2–Fe2 pairs at 5.04 Å and all of the Fe1–Fe2 pairs at 5.07 Å", "energy_meV_per_magnetic_atom": -39}, {"order": "Cr opposed to Fe (spins opposed in none of the Fe2–Fe2 pairs at 2.88 Å, all of the Cr1–Fe2 pairs at 2.88 Å, none of the Cr2–Cr2 pairs at 3.01 Å, all of the Cr2–Fe2 pairs at 5.04 Å and none of the Fe1–Fe2 pairs at 5.07 Å)", "energy_meV_per_magnetic_atom": -39}, {"order": "spins opposed in all of the Fe2–Fe2 pairs at 2.88 Å, half of the Cr1–Fe2 pairs at 2.88 Å, none of the Cr2–Cr2 pairs at 3.01 Å, half of the Cr2–Fe2 pairs at 5.04 Å and half of the Fe1–Fe2 pairs at 5.07 Å", "energy_meV_per_magnetic_atom": -34}, {"order": "parallel spins", "energy_meV_per_magnetic_atom": 0}]}, "ground_state": {"method": "r²SCAN+U", "program": "dft", "energy_above_hull_meV_per_atom": 28}, "notes_on_the_results": {"notes": ["By their coarse meshes of k-points, the list's energies can be several meV off.", "The magnetic order is undecided, since the lowest states are too close to rank with confidence. One of them has opposed spins and no net moment, and the values are for another. Spins are opposed in all of the Cr1–Fe2 pairs at 2.85 Å and in all of the Cr2–Fe1 pairs at 2.86 Å.", "This is the lowest state found from 47 collinear starts. The list's distances and energies, per Fe or Cr atom, are from rougher runs with fewer k-points, on the structure relaxed from parallel spins. With the two compared states relaxed and with the full k-points, this state lies 43 meV per Fe or Cr atom below parallel spins. The gap depends on the order: in r²SCAN+U and on the same k-points, another state, with opposed spins and no net moment, has a gap that is 0.39 eV wider. The list leaves out further states, from −39 up."]}}